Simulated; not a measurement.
{"formula": "MgAl3", "space_group": "I4/mmm", "property": "orbital make-up of the electronic states", "method": {"name": "r²SCAN, with Löwdin's projections of the states", "program": "our DFT code", "known_error": "In our tests on 61 crystals, our DFT code and VASP agreed within 0.05 eV on a centre and 1 point on a share nine times in ten, but another choice of orbitals often changes a share by 10 to 60% of itself, and typically moves a centre by 0.1 eV, or by 0.3 for an early metal's d and 0.7 for a metal's p."}, "notes": ["Our DFT code projects the states on free atoms' orbitals, made orthogonal by Löwdin's method, and our own script averages over energy, so counts and shares are approximate.", "A shell's centre is the mean energy of the middle 80% of its filled states, over all its element's atoms, and its marks are the means around their 10% and 90% points. Its count includes its share of the bonds, so a formally empty shell has one too.", "Energies are from the Fermi level, and states are counted down to −17 eV. A shell may have gaps between its marks, so its centre is a mean and needn't be a level. Weight in a distant band can pull a mark far out, and the centre too.", "Densities of states are of both spins, and are converged to about 5%, except beside narrow peaks and in dips. Those at the Fermi level are averaged over about 0.1 eV, so beside a steep edge they take in its tail.", "The rest of the states lies in shells that aren't named, such as most elements' outer s, or in no orbital, as between the atoms. Most metals' empty p shells aren't projected on, so their neighbours' counts and shares take in part of that weight."], "structure": {"cell": {"a": 4.095, "c": 8.27}, "sites": [["Mg", "2a", 0, 0, 0], ["Al", "2b", 0, 0, 0.5], ["Al", "4d", 0, 0.5, 0.25]], "relaxed_in": "r²SCAN", "starting_structure": "a calculated one from the Materials Project"}, "values": {"filled_shells": {"Al 3p": {"electrons_per_atom": 2.3, "centre_eV": -3.82, "lower_mark_eV": -7.9, "upper_mark_eV": -0.7}}, "states_at_the_fermi_level_per_eV_per_atom": 0.36, "mean_states_per_eV_per_atom_in_ranges_from_the_fermi_level": {"−1.5 to 0 eV": 0.36, "−0.3 to 0 eV": 0.38, "0 to 0.3 eV": 0.35, "0 to 1.5 eV": 0.37}, "shares_at_the_fermi_level_percent": {"Al 3p": 64, "the rest": 36}, "states_at_the_fermi_level_per_eV_per_atom_of_its_element": {"Al 3p": 0.3}}, "ground_state": {"method": "r²SCAN", "program": "our DFT code", "energy_above_hull_meV_per_atom": 28, "magnetic_order": "none"}, "notes_on_the_results": {"notes": ["Within 1.5 eV of the Fermi level the density of states, per eV and atom and averaged over about 0.1 eV, is highest (0.42) at +1.05 eV. Within 1.5 eV of the Fermi level it is lowest (0.32) at −1.30 eV.", "The remaining notes are on the crystal's structure and ground state.", "Another structure of this formula, one built by analogy with a form of MgGa₃, in space group Pm-3m, lies 10 meV per atom below the crystal."]}, "run_times": {"this_property": ["Our DFT code, r²SCAN single point with density of states (4 atoms, 10×10×10 k-mesh, 18×18×18 k-mesh for the density of states): 18 s on 4 vCPUs (Intel Xeon)."]}}